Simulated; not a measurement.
{"formula": "YRh4O8", "space_group": "R-3m", "property": "plasma frequency and Fermi velocity", "method": {"name": "r²SCAN", "program": "The DFT code and BoltzTraP2 26.3.1", "known_error": "In our tests on 28 metals, its plasma frequencies missed the measured ones by 13% in the median and were mostly too high, most of all in the magnets Fe and FeSn, at 1.7 and 2.6 times the measured."}, "notes": ["BoltzTraP2 interpolated the bands from 2496 irreducible k-points. The sums over the Fermi surface are at 300 K, without spin–orbit coupling. The plasma frequency is Drude's, unscreened. All electrons are taken to have one mean free path λ, which isn't calculated. Correlations that make electrons heavier are left out.", "These are the figures of the magnetic order that is given, and can change much with that order.", "The remaining notes are on the crystal's structure and ground state.", "Without a U, r²SCAN can turn an insulating oxide or halide with moments into a metal.", "r²SCAN can give a metal moments that are too large, or that the real one lacks, and can choose the wrong order."], "caution": "Some of these results are doubtful; see the notes after them.", "values": {"plasma_frequency_eV": 0.48, "rms_fermi_velocity_1e5_m_per_s": 1.5, "resistivity_times_mean_free_path_1e-16_ohm_m2": 351, "lowest_plasma_frequency_eV": 0.09, "highest_plasma_frequency_eV": 0.59, "resistivity_times_mean_free_path_along_best_axis_1e-16_ohm_m2": 241, "resistivity_times_mean_free_path_along_worst_axis_1e-16_ohm_m2": null, "spin_polarisation_of_current_percent": -99}, "structure": {"cell": {"a": 6.14, "c": 15.187}, "sites": [["Y", "3a", 0, 0, 0], ["Rh", "3b", 0, 0, 0.5], ["Rh", "9d", 0.5, 0, 0.5], ["O", "6c", 0, 0, 0.2264], ["O", "18h", 0.1656, 0.8344, 0.0984]], "relaxed_in": "r²SCAN", "starting_structure": "a calculated one from the Alexandria database"}, "ground_state": {"method": "r²SCAN", "program": "dft", "energy_above_hull_meV_per_atom": 100, "magnetic_order": "ferromagnetic", "kind_of_order_is_decided_in_this_method": false}, "notes_on_the_results": {"notes": ["The plasma frequency is 0.59 eV in the ab plane and 0.09 along c, with a root mean square of 0.48.", "The resistivity times λ is 241 × 10⁻¹⁶ Ω m² in the ab plane and 4100 along c, with a harmonic mean of 351. A product of over 999 isn't given as a value, since it is only rough, and the k-mesh's noise can make it far too low.", "The mean plasma frequency is 0.03 eV for the majority spin and 0.48 eV for the minority spin, which add in squares. In these sums the two spins have 0.00 and 0.05 states per eV and atom. With one relaxation time, the current's spin polarisation is 99%, in favour of the minority spin.", "A plasma frequency under 0.2 eV may be mostly the k-mesh's noise.", "In this method it has few carriers, whose number rests on a slight overlap of the bands, so these figures are only rough.", "The remaining notes are on the crystal's structure and ground state.", "The magnetic order is undecided, since a rougher run with opposed spins, which are slight within the atomic spheres, ended near or below parallel spins and wasn't followed up."]}, "run_times": {"this_property": ["r²SCAN single point with band energies, 12 runs (13 atoms, 8×8×8 k-mesh, spin-polarised): from 12 s (bands at 49 k-points) to 42 s (bands at 832 k-points) on 16 vCPUs (AMD EPYC), summing to 5.3 min.", "BoltzTraP2, band interpolation and Boltzmann transport, 5 runs (13 atoms, 7 bands): from 4 s (49 irreducible k-points) to 40 s (2,496 irreducible k-points) on 4 vCPUs, summing to 62 s.", "Together these used 89 vCPU-minutes."]}}